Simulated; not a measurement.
{"film": "amorphous In–Ga–Zn oxide (In:Ga:Zn = 5:1:6)", "defect": "one added H", "series": "Added H atoms in amorphous In–Ga–Zn oxide (In:Ga:Zn = 5:1:6), from site to site", "method": "Plane-wave PAW DFT in our DFT code, at the one k-point (¼, ¼, ¼) and at the film's own fixed lattice. r²SCAN found the structures, with the middle of a smooth cutoff at 330 eV in the searches and then at 540 eV. HSE06, DD-PBE0 and HISS are single points at those structures, at 510 eV. DD-PBE0 has 1/ε∞ = 0.256 of exact exchange, by the film's calculated ε∞, and HISS is a double range-separated hybrid. An even number of electrons was relaxed without spin, and then tested for a lower magnetic state in r²SCAN, but in the hybrids only at saddles with a narrow gap. \"HSE06, relaxed\" is no single point, but has each structure converged again in HSE06. At each charge DFT relaxed starting structures about the site, and for a full shell that stayed there a learned potential proposed more. The lowest form at the site was taken, which needn't be the lowest in the cell. Where hops were searched, it then settled, step by step, into any lower minimum that it reaches with its electrons kept, either over less than 0.2 eV or, if that minimum is no hop away, by a way no higher than its lowest hop. Values are for the settled form unless they say otherwise. H was searched throughout one sphere, of radius 3.5 Å about an O, so its forms lie at different places. At +1 it's a hydroxyl. At −1 it was searched as H⁻ on metal, and separately as a hydroxyl beside two electrons that metals trap within 4.2 Å of the H, and a level takes the lower of those in each method unless it says otherwise. That second search mostly began by drawing two metals together as the O between them made way. It had no learned potential, hops or settling, so how fast its form arises is unknown, and charge 0 wasn't started from it. A hop moves an O or H by over 1.5 Å to another site, or changes what an H is bonded to. It keeps any trapped electrons at every minimum and saddle on its way, and in r²SCAN has a barrier back of at least 0.15 eV. Its barrier is r²SCAN's highest saddle over the start, with no zero-point energy or correction for images. Where it has several, those within 0.1 eV of that one were tested too, and some lower ones, as where its prefactor is large. Its rate adds the waiting time over any of them that lengthens the wait by a quarter or more in some method. An untested one may still be the slowest. A rate is along that one way, and counts no time in any minimum but the start. A hop's end may fall further. A single hop may be undone, so these aren't the activation energies of diffusion. Climbing-image nudged elastic bands (NEBs) ran towards the likeliest neighbouring minima. A saddle was sought at each hump, and any that converged was relaxed down both sides, until saddles, or NEBs with no hump, joined the two ends, or a few rounds had run. The lowest hops found are given, with each sort of end in turn. Rates are from harmonic transition-state theory with quantum modes and no thermal expansion, times Skodje and Truhlar's tunnelling factor for a parabolic barrier. A prefactor is one saddle's rate divided by exp(−barrier/kT), so it includes the zero-point energy, which the barrier leaves out. Every method's rate has r²SCAN's prefactor, in which any other mode within 15 cm⁻¹ of zero counts as 15. The modes are the whole cell's, at the lower cutoff. Structures and charges are r²SCAN's. In, Ga and Zn count as bonded to O within 2.65, 2.35 and 2.5 Å, and to H within 2.45, 2.2 and 2.25. A bond to O is broken or made if it passes that by 0.15 Å on both sides. Coordinates are in Å from the O, the vacant site, the H or the middle of two H.", "film's_making": "The film is modelled by 7 cubic, periodic and stoichiometric cells of 162 atoms, with no surface and no hydrogen of their own. A learned potential cooled each from a melt, at 10 K/ps from 1,900 to 700 K, at no pressure. 1 more of this film's cells was dropped for beginning to crystallise. r²SCAN relaxed the cells to zero pressure, though a cube keeps a shear stress of about 1 GPa, and aged them: it put a vacancy (neutral, and +2) or a proton at each O, or a hydride beside each metal atom, relaxed, undid that and relaxed again, and kept any form that was over 0.04 eV lower with no O–O or metal–metal bond. A wider search can still find lower ones. A sputtered or ALD film isn't made so, and its structure may differ.", "known_errors": "At 34 sites r²SCAN's search was repeated with twice the effort and another seed. Of their 50 lowest barriers, 37 stayed within 0.05 eV. The rest moved by a median of 24%, and three several-fold, mostly as the defect began in another form. At the full cutoff and with opposite finite differences, 12 hops' r²SCAN prefactors moved by 0.08 of a decade (root mean square; 20%), but the harmonic approximation itself wasn't tested. Converged again in cells eight times as large, in r²SCAN at the lower cutoff, 61 barriers moved by 0.10 eV (root mean square; 12% of their mean), and most where the defect rearranges the film widely. Nine more had saddles whose filled level lay over r²SCAN's conduction edge or within 0.3 eV of it, and at least four of those ionised. Even with their electrons kept at the defect, the nine fell by 25% on average (17% in HSE06 at those structures), and two by over 75%. At the same structures, 31 r²SCAN barriers differed in VASP by 0.05 eV (root mean square; 6%). Against the RPA at the same structures, 36 barriers of defects with H were on average 12% lower in r²SCAN, and 7 to 8% in HSE06 and DD-PBE0, while HISS's scattered by 12%. For 24 of bare vacancies, the root mean square difference was 5% in HSE06 and DD-PBE0, 10% in r²SCAN and 14% in HISS. ", "lab_check": "We found no measurement of single hops in a film, or of H⁻'s, so only H⁺'s long-range diffusion was tested. For H⁺ in crystalline In₂O₃, HSE06's diffusivity at 450 °C was 6 times the measured one, within our bar of 30 times, but its activation energy was 44% (0.21 eV) too high, which misses our bar of 25%. In amorphous InGaZnO₄, HSE06's diffusivity (a geometric mean of eight cells) was off from four measured ones by a factor of 12 (from the logarithms' root mean square), within the bar of 30, being about 12 times too low at 100 °C and 19 times too high at 400. Its activation energy was 54% (0.44 eV) over the slope through those four, which misses the bar of 25%, and the other methods' were 46 to 68% over. The search was widened after the first comparison, in which HSE06 had a factor of 14 and 61%. The four are from one study, by way of a later paper's figure, of films rich in H whose ratio we took to be 1:1:1, and don't lie on one line: deuterium's slope up to 200 °C is 0.89 eV, and H's from 300 °C is 1.29. In crystalline ZnO, where we set no bar as measured slopes disagree, HSE06's diffusivity at 300 °C was about 85 times two measured ones, which traps may lower. Models of films' anneals and transistors' drift that were built on like calculations have missed their tests against measurements.", "cell": {"atoms": "In30 Ga6 Zn36 O90", "side_Å": 12.75, "film's_density_g/cm³": 6.14}, "site": "cell 6, site 130, an O that was chosen at random, apart from its cell's others", "charges": [{"charge": "+1", "start": {"hydrogen_is": "a hydroxyl", "hydrogen": [{"nearest_O_Å": 0.97, "next_O_Å": 2.44, "between_those_O_Å": 2.88, "nearest_O's_metals": "In at 2.24 Å (6 O), In at 2.25 Å (5 O), Zn at 2.27 Å (5 O)", "Bader_charge_e": 0.56}]}, "search": "15 relaxations at neighbouring places, 30 NEBs and 37 saddles", "hops": [{"hop": "the proton moves to another O", "saddles_on_the_way": 1, "H_moves_Å": [1.68], "film's_change": {"furthest_move": "O by 0.66 Å", "move_over_0.5_Å": "3 O", "bonds_broken": "1 In–O and 1 Zn–O", "bonds_made": "1 In–O"}, "saddle": {"its_unstable_mode_moves_most": "H", "hydrogen": [{"nearest_O_Å": 1.244, "next_O_Å": 1.28, "between_those_O_Å": 2.53, "nearest_O's_metals": "Zn at 2.07 Å (4 O), In at 2.13 Å (5 O), In at 2.55 Å (6 O)", "Bader_charge_e": 0.6}], "atoms_within_3.5_Å_of_the_moving_H_xyz": "H 0.00 0.00 0.00; O -0.63 0.79 0.72; O 0.73 -0.74 -0.76; Zn -1.93 1.17 -0.84; O -2.17 -0.62 -1.34; In 0.88 1.23 2.16; O 2.47 0.14 0.93; O -0.45 1.95 -1.89; In -0.62 -1.84 -2.02; In 1.85 -1.94 0.89; Zn 0.32 2.89 -0.34; In 2.65 0.47 -1.18; O 0.20 -2.44 2.03; Zn -1.51 -2.70 0.93; Zn 0.36 0.73 -3.19; O 1.65 2.83 1.09", "imaginary_wavenumber_cm⁻¹": 1215}, "end": {"hydrogen_is": "a hydroxyl", "hydrogen": [{"nearest_O_Å": 0.975, "next_O_Å": 2.19, "between_those_O_Å": 2.81, "nearest_O's_metals": "Zn at 2.18 Å (4 O), In at 2.22 Å (6 O), In at 2.35 Å (6 O)", "Bader_charge_e": 0.58}]}, "end_over_the_start_eV": {"r²SCAN": 0.23, "HSE06": 0.28, "DD-PBE0": 0.27, "HISS": 0.26, "HSE06, relaxed": 0.26}, "barrier_eV": {"r²SCAN": 0.69, "HSE06": 0.76, "DD-PBE0": 0.77, "HISS": 0.82, "HSE06, relaxed": 0.75}, "barrier's_range_across_methods": {"eV": 0.12, "percent_of_their_mean": 16}, "zero-point_change_eV": -0.12, "rates": {"100 °C": {"prefactor_THz": 510.0, "log10_of_the_rate_per_second": {"r²SCAN": 5.3, "HSE06": 4.4, "DD-PBE0": 4.3, "HISS": 3.7, "HSE06, relaxed": 4.5}, "range_in_decades": 1.6, "H's_rate_over_D's": 7.2}, "250 °C": {"prefactor_THz": 100.0, "log10_of_the_rate_per_second": {"r²SCAN": 7.3, "HSE06": 6.7, "DD-PBE0": 6.6, "HISS": 6.1, "HSE06, relaxed": 6.7}, "range_in_decades": 1.2, "H's_rate_over_D's": 3.7}, "400 °C": {"prefactor_THz": 47.0, "log10_of_the_rate_per_second": {"r²SCAN": 8.5, "HSE06": 8.0, "DD-PBE0": 7.9, "HISS": 7.6, "HSE06, relaxed": 8.0}, "range_in_decades": 0.9, "H's_rate_over_D's": 2.7}}}, {"hop": "the proton moves to another O", "saddles_on_the_way": 2, "H_moves_Å": [3.88], "film's_change": {"furthest_move": "O by 1.19 Å", "move_over_0.5_Å": "4 O", "bonds_broken": "3 In–O and 1 Zn–O", "bonds_made": "3 In–O"}, "saddle": {"its_unstable_mode_moves_most": "H", "hydrogen": [{"nearest_O_Å": 1.208, "next_O_Å": 1.32, "between_those_O_Å": 2.52, "nearest_O's_metals": "Zn at 2.03 Å (4 O), Zn at 2.21 Å (4 O), In at 2.22 Å (5 O)", "Bader_charge_e": 0.6}], "atoms_within_3.5_Å_of_the_moving_H_xyz": "H 0.00 0.00 0.00; O 0.69 -0.12 -0.98; O -0.60 0.11 1.17; In 2.34 -0.95 0.27; O -1.76 -1.77 -0.49; Zn 1.22 1.76 -1.53; In 0.62 1.99 1.63; O 0.07 2.68 -0.29; O 2.36 0.89 1.30; In -2.75 -0.16 0.76; In -0.75 -2.52 1.16; In -1.58 -0.63 -2.32; O -2.56 0.80 -1.08; Zn -1.79 2.44 -0.34; O 1.34 -2.81 0.46; Zn 1.30 -0.68 -3.04", "imaginary_wavenumber_cm⁻¹": 1136}, "end": {"hydrogen_is": "a hydroxyl", "hydrogen": [{"nearest_O_Å": 0.972, "next_O_Å": 2.36, "between_those_O_Å": 3.22, "nearest_O's_metals": "Zn at 2.10 Å (4 O), Zn at 2.12 Å (4 O), In at 2.20 Å (5 O)", "Bader_charge_e": 0.58}]}, "end_over_the_start_eV": {"r²SCAN": 0.3, "HSE06": 0.32, "DD-PBE0": 0.32, "HISS": 0.3, "HSE06, relaxed": 0.33}, "barrier_eV": {"r²SCAN": 0.77, "HSE06": 0.84, "DD-PBE0": 0.85, "HISS": 0.94, "HSE06, relaxed": 0.83}, "barrier's_range_across_methods": {"eV": 0.16, "percent_of_their_mean": 19}, "zero-point_change_eV": -0.15, "other_saddles_that_slow_it": [{"over_r²SCAN's_highest_eV": {"r²SCAN": -0.14, "HSE06": -0.2, "DD-PBE0": -0.21, "HISS": -0.34}, "imaginary_wavenumber_cm⁻¹": 461, "zero-point_change_eV": -0.03, "prefactor_THz": {"100 °C": 65.0, "250 °C": 61.0, "400 °C": 59.0}}], "rates": {"100 °C": {"prefactor_THz": 5300.0, "log10_of_the_rate_per_second": {"r²SCAN": 5.0, "HSE06": 4.3, "DD-PBE0": 4.2, "HISS": 3.1, "HSE06, relaxed": 4.5}, "range_in_decades": 1.9, "H's_rate_over_D's": 4.0}, "250 °C": {"prefactor_THz": 1000.0, "log10_of_the_rate_per_second": {"r²SCAN": 7.3, "HSE06": 6.8, "DD-PBE0": 6.8, "HISS": 6.0, "HSE06, relaxed": 7.0}, "range_in_decades": 1.3, "H's_rate_over_D's": 2.6}, "400 °C": {"prefactor_THz": 480.0, "log10_of_the_rate_per_second": {"r²SCAN": 8.7, "HSE06": 8.3, "DD-PBE0": 8.2, "HISS": 7.7, "HSE06, relaxed": 8.4}, "range_in_decades": 1.0, "H's_rate_over_D's": 2.1}}, "notes": ["Its rates, and H's over D's (in r²SCAN), count the other saddle given too, while the barrier and the prefactor beside them are those of r²SCAN's highest alone. A height over it is from single points at both saddles, as the search left them, with spin tested only at a narrow gap. Relaxed HSE06 takes HSE06's."]}, {"hop": "the proton moves to another O", "saddles_on_the_way": 2, "H_moves_Å": [3.29], "film's_change": {"furthest_move": "O by 0.94 Å", "move_over_0.5_Å": "4 O", "bonds_broken": "2 In–O and 1 Zn–O", "bonds_made": "2 In–O"}, "saddle": {"its_unstable_mode_moves_most": "H", "hydrogen": [{"nearest_O_Å": 1.171, "next_O_Å": 1.32, "between_those_O_Å": 2.47, "nearest_O's_metals": "Zn at 1.90 Å (4 O), Zn at 2.10 Å (4 O), In at 2.10 Å (4 O)", "Bader_charge_e": 0.61}], "atoms_within_3.5_Å_of_the_moving_H_xyz": "H 0.00 0.00 0.00; O 0.31 1.01 -0.51; O -0.42 -0.92 0.85; In 1.36 1.39 1.28; Zn -1.44 1.62 -0.96; O 1.24 -1.07 -2.04; In -2.47 -1.03 0.06; O -2.13 -0.04 -1.74; Zn 1.67 0.79 -2.08; O 2.78 0.07 0.56; O -1.35 -2.58 -1.17; O 0.46 0.90 3.05; In 2.65 -1.75 -0.53; In 0.05 -1.22 3.01; In -0.37 -3.27 0.52; In -0.98 -1.44 -2.93", "imaginary_wavenumber_cm⁻¹": 878}, "end": {"hydrogen_is": "a hydroxyl", "hydrogen": [{"nearest_O_Å": 0.986, "next_O_Å": 1.82, "between_those_O_Å": 2.61, "nearest_O's_metals": "Zn at 1.95 Å (4 O), Zn at 2.09 Å (4 O), In at 2.20 Å (5 O)", "Bader_charge_e": 0.6}]}, "end_over_the_start_eV": {"r²SCAN": 0.4, "HSE06": 0.41, "DD-PBE0": 0.41, "HISS": 0.38, "HSE06, relaxed": 0.4}, "barrier_eV": {"r²SCAN": 0.83, "HSE06": 0.87, "DD-PBE0": 0.87, "HISS": 0.9, "HSE06, relaxed": 0.87}, "barrier's_range_across_methods": {"eV": 0.08, "percent_of_their_mean": 9}, "zero-point_change_eV": -0.11, "rates": {"100 °C": {"prefactor_THz": 150.0, "log10_of_the_rate_per_second": {"r²SCAN": 3.0, "HSE06": 2.4, "DD-PBE0": 2.4, "HISS": 1.9, "HSE06, relaxed": 2.5}, "range_in_decades": 1.0, "H's_rate_over_D's": 4.6}, "250 °C": {"prefactor_THz": 44.0, "log10_of_the_rate_per_second": {"r²SCAN": 5.6, "HSE06": 5.3, "DD-PBE0": 5.2, "HISS": 4.9, "HSE06, relaxed": 5.3}, "range_in_decades": 0.7, "H's_rate_over_D's": 3.0}, "400 °C": {"prefactor_THz": 23.0, "log10_of_the_rate_per_second": {"r²SCAN": 7.2, "HSE06": 6.9, "DD-PBE0": 6.8, "HISS": 6.6, "HSE06, relaxed": 6.9}, "range_in_decades": 0.6, "H's_rate_over_D's": 2.4}}}]}, {"charge": "−1", "start": {"hydrogen_is": "H on metal", "hydrogen": [{"nearest_O_Å": 2.591, "its_metals": "Zn at 1.66 Å (3 O), Zn at 1.79 Å (4 O)", "Bader_charge_e": -0.44}]}, "search": "22 relaxations at neighbouring places, 13 NEBs and 18 saddles", "ionising": "It can give electrons to the conduction band, as it becomes a hydroxyl. In r²SCAN the lowest such way found has its top 1.14 eV over the start. That is only an upper bound, and has no rate, since the band lies well over its true edge at this k-point. That way is lower than any hop that was found at this charge, so in r²SCAN it would probably ionise first.", "hops": [{"hop": "H moves among the metals", "saddles_on_the_way": 1, "H_moves_Å": [4.07], "film's_change": {"furthest_move": "Zn by 0.92 Å", "move_over_0.5_Å": "2 Zn and 1 O", "bonds_made": "1 In–O and 1 Zn–O"}, "saddle": {"its_unstable_mode_moves_most": "H", "hydrogen": [{"nearest_O_Å": 2.244, "its_metals": "In at 1.77 Å (4 O), Zn at 1.90 Å (4 O), Zn at 2.04 Å (4 O)", "Bader_charge_e": -0.39}], "atoms_within_3.5_Å_of_the_moving_H_xyz": "H 0.00 0.00 0.00; In 0.62 -1.65 -0.11; Zn 1.30 0.88 -1.07; Zn -0.84 1.24 1.38; O 0.55 2.16 0.29; O -1.32 -0.57 1.79; O 0.89 -0.78 -2.07; Zn -2.66 -1.20 0.55; O 2.60 -1.52 0.79; O -2.05 -2.36 -0.83; O 0.46 1.84 -2.63; O 0.23 -3.23 1.22", "imaginary_wavenumber_cm⁻¹": 104}, "end": {"hydrogen_is": "H on metal", "hydrogen": [{"nearest_O_Å": 2.316, "its_metals": "Zn at 1.86 Å (4 O), In at 1.87 Å (5 O), In at 2.37 Å (5 O)", "Bader_charge_e": -0.45}]}, "end_over_the_start_eV": {"r²SCAN": 0.23, "HSE06": 0.12, "DD-PBE0": 0.12, "HISS": 0.02, "HSE06, relaxed": 0.12}, "barrier_eV": {"r²SCAN": 1.16, "HSE06": 1.05, "DD-PBE0": 1.06, "HISS": 1.06, "HSE06, relaxed": 1.06}, "barrier's_range_across_methods": {"eV": 0.11, "percent_of_their_mean": 10}, "zero-point_change_eV": 0.02, "rates": {"100 °C": {"prefactor_THz": 0.84, "log10_of_the_rate_per_second": {"r²SCAN": -3.7, "HSE06": -2.3, "DD-PBE0": -2.3, "HISS": -2.3, "HSE06, relaxed": -2.4}, "range_in_decades": 1.5, "H's_rate_over_D's": 1.0}, "250 °C": {"prefactor_THz": 1.0, "log10_of_the_rate_per_second": {"r²SCAN": 0.8, "HSE06": 1.9, "DD-PBE0": 1.8, "HISS": 1.8, "HSE06, relaxed": 1.8}, "range_in_decades": 1.1, "H's_rate_over_D's": 1.1}, "400 °C": {"prefactor_THz": 1.1, "log10_of_the_rate_per_second": {"r²SCAN": 3.4, "HSE06": 4.2, "DD-PBE0": 4.1, "HISS": 4.1, "HSE06, relaxed": 4.1}, "range_in_decades": 0.8, "H's_rate_over_D's": 1.1}}}, {"hop": "H moves among the metals", "saddles_on_the_way": 2, "H_moves_Å": [3.81], "film's_change": {"furthest_move": "O by 1.91 Å", "move_over_0.5_Å": "2 O and 2 Zn", "bonds_broken": "1 In–O and 3 Zn–O", "bonds_made": "6 Zn–O"}, "saddle": {"its_unstable_mode_moves_most": "H", "hydrogen": [{"nearest_O_Å": 1.922, "its_metals": "Zn at 1.59 Å (3 O), Zn at 1.70 Å (4 O), In at 2.43 Å (5 O)", "Bader_charge_e": -0.32}], "atoms_within_3.5_Å_of_the_moving_H_xyz": "H 0.00 0.00 0.00; Zn 0.56 -1.48 -0.11; Zn -1.65 -0.11 0.40; O 1.48 0.71 1.00; O -1.43 0.99 -1.28; In 0.55 1.21 -2.03; O -1.32 -2.13 -0.36; O -1.40 1.99 1.37; O 1.38 -2.05 1.65; In 0.52 2.03 2.28; O 2.14 -2.05 -1.15; O 2.61 1.15 -1.50; Zn 2.15 -0.41 2.39; Zn -1.71 2.86 -0.49; Zn 3.02 1.59 0.42; O 0.74 -0.55 -3.33", "imaginary_wavenumber_cm⁻¹": 259}, "end": {"hydrogen_is": "H on metal", "hydrogen": [{"nearest_O_Å": 2.642, "its_metals": "In at 1.76 Å (4 O), Zn at 2.02 Å (4 O)", "Bader_charge_e": -0.37}]}, "end_over_the_start_eV": {"r²SCAN": -0.14, "HSE06": -0.28, "DD-PBE0": -0.28, "HISS": -0.36, "HSE06, relaxed": -0.29}, "barrier_eV": {"r²SCAN": 1.55, "HSE06": 1.5, "DD-PBE0": 1.51, "HISS": 1.45, "HSE06, relaxed": 1.49}, "barrier's_range_across_methods": {"eV": 0.1, "percent_of_their_mean": 6}, "zero-point_change_eV": 0.06, "rates": {"100 °C": {"prefactor_THz": 1.8, "log10_of_the_rate_per_second": {"HSE06": -8.0, "DD-PBE0": -8.1, "HISS": -7.3, "HSE06, relaxed": -7.8}, "range_in_decades": 0.8, "H's_rate_over_D's": 1.1}, "250 °C": {"prefactor_THz": 2.7, "log10_of_the_rate_per_second": {"HSE06": -2.0, "DD-PBE0": -2.1, "HISS": -1.5, "HSE06, relaxed": -1.9}, "range_in_decades": 0.5, "H's_rate_over_D's": 1.1}, "400 °C": {"prefactor_THz": 3.2, "log10_of_the_rate_per_second": {"HSE06": 1.3, "DD-PBE0": 1.2, "HISS": 1.6, "HSE06, relaxed": 1.4}, "range_in_decades": 0.4, "H's_rate_over_D's": 1.2}}, "notes": ["At the saddle, in r²SCAN, the highest filled level lies over the conduction edge or within 0.3 eV of it, so in a larger cell the band may take its electrons."]}]}], "note_on_the_runs": "A run of rough relaxations has up to four, with the time of all and the steps of the longest.", "run_times": ["rough r²SCAN relaxations of a search, in our DFT code, 10 runs (163 atoms): 152 to 470 s each on 8 vCPUs (AMD EPYC).", "rough r²SCAN bands, with their saddles and descents, in our DFT code, 43 runs (163 atoms): 110 to 2,369 s each on 8 vCPUs (AMD EPYC, Intel Xeon).", "r²SCAN saddle search and single point, in our DFT code, 6 runs (163 atoms): 266 to 662 s each on 8 vCPUs (AMD EPYC).", "single points in HSE06, DD-PBE0, HISS, with the search for lower states, in our DFT code, 10 runs (163 atoms): 35 to 88 s each on one H200.", "HSE06 saddle search and single point, in our DFT code, 5 runs (163 atoms): 27 to 37 s each on one H200.", "r²SCAN relaxation and single point, in our DFT code, 5 runs (163 atoms): 242 to 274 s each on 8 vCPUs (AMD EPYC).", "HSE06 relaxation and single point, in our DFT code, 5 runs (163 atoms): 24 to 28 s each on one H200.", "the whole cell's rough r²SCAN force constants, by finite differences, in our DFT code, 7 runs (163 atoms): 152 to 184 s each on one H200.", "the whole cell's rough r²SCAN force constants, by finite differences, in our DFT code (163 atoms): 166 s on one H100.", "single points in r²SCAN, HSE06, DD-PBE0, HISS, with the search for lower states, in our DFT code, 2 runs (163 atoms): 40 to 47 s each on one H100."]}